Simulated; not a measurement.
{"fragment": "CO", "formula": "CO", "covered_by": "O*, 12 in the cell, or 11.9 a nm²", "face": "Rh(111)", "about": "Part of a network of reactions for the thermal atomic layer deposition of Rh on itself. The slab was cut from the crystal at rev-vdW-DF2's lattice (a = 3.811 Å), and is 6.6 Å thick, with its lowest 50% of atoms held. In rev-vdW-DF2's tests of this slab with Cl, CO and an adatom, a finer k-mesh than the energies' moved an energy of adsorption by up to 0.01 eV (0.6%), a wider cell (where the site was the same) by 0.04 eV (2.1%), and more held layers by 0.06 eV (3.0%), where the percentages are of those energies' mean size. The clean slab has no moment in rev-vdW-DF2, but r²SCAN+rVV10 has a magnetic state that is 3 meV an atom lower, which isn't used.", "method": "Plane-wave PAW DFT in our DFT code. rev-vdW-DF2 made the structures and vibrations, from starts that learned potentials proposed, and r²SCAN+rVV10, optB88-vdW and RPBE are single points on those structures. optB88-vdW is close kin to rev-vdW-DF2, so their agreement shows little. RPBE has no dispersion, so it binds large fragments too weakly, to the slab and to each other. A star marks what is adsorbed. Energies are electronic, with no zero-point energy unless they say so. PET-MAD ran with D3 dispersion. The slab is Rh64, with its lowest 32 atoms held, in a cell of 1.01 nm² by 22.5 Å, with a dipole correction. Its k-mesh is 2×2 shifted for structures and 3×3 shifted for energies, which are extrapolated from a Gaussian smearing of 0.2 eV. Each energy had a search for lower electronic states. rev-vdW-DF2's also tested for a magnet, and the other methods have spin only where it found one. In a bond or a structure the slab's atoms are marked (s) and the layer's (l), and z is from the slab's highest atom under the layer alone. Atoms count as bonded within 1.22 times the sum of their covalent radii plus 0.1 Å, and hollows of different stacking aren't told apart. Wavenumbers are with the slab held still, so by the reduced mass the stretch of a bond to one of its atoms is too low, by up to about half where that atom is much the lighter. The layer is held still too, so the stretch of a heavy atom's bond to one of its light atoms can be several times too low. The layer's copies are spectators, and whatever the equation names is added to them. Every structure has that same count, which stay whole on the slab but are arranged anew, and its energy is taken against the layer alone, as its own search arranged it, which needn't be the lowest way. What is added can squeeze the spectators into the rest of a small cell, which can cost more than on a wide face at this coverage. Only a metal atom that is added, bare or in a complex, may bond to spectators, and not if one of its ligands is their like. Any other bond to one counts as another species, and so as another step. Whether such a layer would form, or last at a process's temperature, isn't tested here.", "the_layer_alone_in_rev-vdW-DF2": {"copies_by_their_bonds": {"O to 3 Rh": 12}}, "known_errors": ["Against 9 binding energies of H, O and small molecules on Ru, Rh and Ir, derived from measurements, the mean absolute error was 0.33 eV (29% of the mean size) in rev-vdW-DF2, 0.49 (43%) in r²SCAN+rVV10, 0.33 (29%) in optB88-vdW and 0.29 (25%) in RPBE. In rev-vdW-DF2, all of them were too strong. RPBE's error is mostly that of NH₃ and two alkanes, which it binds too weakly or not at all. In rev-vdW-DF2, 7 differences between them of over 0.2 eV (0.61 on average) were 25% off, and 100% had the right sign. So rev-vdW-DF2 missed our pass mark (0.2 eV and 25%, with differences under 50% off and 85% right in sign). Trends between faces are barely tested. No measured case had a halogen, a precursor or a large ligand, or was on Mo or a compound.", "That check is of clean faces. Among spectators only two values were checked, water's binding among O on Ru and CO's barrier to burning among O on Rh (with 0.44 of a layer, against the measured 0.5), and the mean absolute error was 0.18 eV (20% of the mean size) in rev-vdW-DF2, 0.33 (37%) in r²SCAN+rVV10, 0.18 (21%) in optB88-vdW and 0.27 (30%) in RPBE. These are too few for a pass.", "A lower arrangement may exist. A fragment that is no step's reactant has seldom had such a start.", "Of 161 random states and tops on covered faces, a search twice as long from another seed found one lower by over 0.1 eV for 29 (18%), by 1.12 eV at most, and only a higher one for 25. It found one for 1 of the 2 that had none.", "In 14 random cases with no spin in the narrower cells, VASP's r²SCAN+rVV10 gave the saddles' heights over their two ends within 0.008 eV of this program's on average (1.0% of their mean size), and 0.04 eV at worst."], "search": "The learned potential PET-MAD relaxed 72 starts, and then 48 changes to the lowest. Another learned potential relaxed the lowest again. DFT relaxed 5 of the proposed structures.", "reaction": "CO(g) → CO*", "its_energy_eV": {"covered": {"rev-vdW-DF2": -1.47, "r²SCAN+rVV10": -1.7, "optB88-vdW": -1.46, "RPBE": -1.04, "range": "0.66 eV, 47% of their mean size (0.24 eV without RPBE)", "signs": "agree"}, "clean": {"rev-vdW-DF2": -2.1, "r²SCAN+rVV10": -2.3, "optB88-vdW": -2.0, "RPBE": -1.58}}, "rise_from_the_clean_face_eV": {"rev-vdW-DF2": 0.63, "r²SCAN+rVV10": 0.6, "optB88-vdW": 0.54, "RPBE": 0.55, "range": "0.09 eV, 16% of their mean size (0.09 eV without RPBE)", "signs": "agree"}, "in_rev-vdW-DF2": {"bonded": "C to 1 Rh", "bonded_on_the_clean_face": "C to 3 Rh", "bonds_to_the_slab_Å": {"C1–Rh(s)": [1.86]}, "own_bonds_Å": {"C1–O2": 1.15}, "bader_charge_e": -0.0, "bader_charges_e": {"C1": 1.04, "O2": -1.05}, "work_function_eV": {"the_layer_alone": 6.73, "with_it": 6.6}, "wavenumbers_cm-1": "67 73 398 406 414 2040", "to_the_nearest_spectators_Å": ["C1–O(l) 2.99", "C1–O(l) 3.03", "C1–O(l) 3.04"], "structure_Å": "C1 0.00 0.00 1.80; O2 0.00 0.01 2.95; Rh(s) 0.01 0.00 -0.07; O(l) 0.01 -2.93 1.19; O(l) -2.53 1.54 1.15; O(l) 2.53 1.55 1.15"}, "run_times": ["a search for a fragment's layers with the learned potential PET-MAD (84 atoms): 712 s on 16 vCPUs (AMD EPYC).", "anneals by molecular dynamics, and relaxations with a learned potential, and not DFT (76 atoms): 110 s on one shared H100.", "relaxations with a learned potential, and not DFT, 2 runs (76 to 78 atoms): 1 s each on one shared H100.", "rev-vdW-DF2 relaxation of a slab in our DFT code, 10 runs (76 to 78 atoms): 27 to 177 s each on 16 vCPUs (AMD EPYC, Intel Xeon).", "rev-vdW-DF2 single point on a slab in our DFT code, with a search for lower electronic states, 3 runs (76 to 78 atoms): 16 to 543 s each on 16 vCPUs (AMD EPYC, Intel Xeon).", "a search for a fragment's poses with the learned potential PET-MAD (66 atoms): 106 s on 16 vCPUs (AMD EPYC).", "a search for a fragment's poses among spectators with the learned potential PET-MAD (78 atoms): 252 s on 16 vCPUs (AMD EPYC).", "r²SCAN+rVV10 single point on a slab in our DFT code, with a search for lower electronic states, 2 runs (76 to 78 atoms): 114 to 404 s each on 16 vCPUs (AMD EPYC, Intel Xeon).", "optB88-vdW single point on a slab in our DFT code, with a search for lower electronic states, 2 runs (76 to 78 atoms): 37 to 51 s each on 16 vCPUs (AMD EPYC).", "RPBE single point on a slab in our DFT code, with a search for lower electronic states, 2 runs (76 to 78 atoms): 30 to 114 s each on 16 vCPUs (AMD EPYC, Intel Xeon).", "rev-vdW-DF2 force constants of an adsorbate by finite differences in our DFT code (78 atoms): 162 s on 16 vCPUs (AMD EPYC)."]}